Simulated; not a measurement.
{"formula": "Ac2Mn2S5", "space_group": "C2/m", "property": "refractive index and optical absorption", "method": {"name": "r²SCAN by independent particles, moved to HSE06's gap, without excitons, local fields, phonons or spin–orbit coupling", "program": "dft", "known_error": "We have no test on magnets, and in our tests on 54 other crystals with direct gaps over 1.2 eV, it missed the refractive index measured below the gap by 3% on average."}, "notes": ["In a magnet one shift for all transitions is crude, and those within an ion's own shell, which colour many such crystals, are missing.", "The onsets share the error of HSE06's gap. In our tests on eight chalcogenides of divalent manganese, HSE06 missed the measured gap by 0.3 eV on average, and was about 1 eV too narrow in the one oxide.", "The remaining notes are on the crystal's structure and ground state.", "r²SCAN can choose the wrong magnetic order, or give one to a crystal that really has none."], "caution": "The crystal's structure or ground state is in some doubt; see the notes after the results.", "values": {"refractive_index_at_long_wavelengths": 2.5, "electronic_permittivity": 6.26, "refractive_index_at_589_nm": 2.69, "refractive_index_at_589_nm_by_polarisation": {"at 26° from b": 2.63, "at 45° from a": 2.64, "at 18° from c": 2.78}, "birefringence_at_long_wavelengths": 0.088, "birefringence_at_589_nm": 0.151, "abbe_number": null, "onset_of_direct_absorption_at_1_per_μm_eV": 2.46, "onset_above_band_gap_eV": 0.45, "onset_of_direct_absorption_at_10_per_μm_eV": 3.3, "direct_absorption_at_589_nm_per_μm": 0, "efficiency_of_an_ideal_solar_cell_0.5_μm_thick_by_direct_absorption_percent": 11.7}, "structure": {"cell": {"a": 13.329, "b": 4.158, "c": 8.066, "beta": 109.44}, "sites": [["Mn", "4i", 0.0591, 0, 0.7121], ["Ac", "4i", 0.3311, 0, 0.7927], ["S", "2a", 0, 0, 0], ["S", "4i", 0.127, 0, 0.4499], ["S", "4i", 0.3372, 0, 0.1778]], "relaxed_in": "r²SCAN", "starting_structure": "a calculated one from the Alexandria database"}, "ground_state": {"method": "r²SCAN", "program": "dft", "energy_above_hull_meV_per_atom": 9, "magnetic_order": "antiferromagnetic"}, "notes_on_the_results": {"notes": ["Every transition is moved up by 0.73 eV, which makes the least direct gap 2.25 eV, as in HSE06. The band gap in HSE06 is 2.01 eV, and without phonons nothing is absorbed between the two.", "The transition across r²SCAN's least direct gap is weak: its Kane energy 2|p|²/m is 0.09 eV, as a mean over polarisations. The first transition at that point whose mean Kane energy is 1 eV or more lies 2.15 eV higher.", "Some polarisation reaches 1 per μm at 2.40 eV, and at 2.53 eV all of them do, a spread of 0.13 eV. The first polarisation lies at 8° from c and the last at 7° from b, 76° apart.", "Up to 9 eV, the mean ε₂, smoothed by 0.1 eV, has a peak of 9.5 at 7.3 eV.", "The mean index rises by 0.2093 from 656 to 486 nm, for an Abbe number of 8.1, which doesn't count, since the crystal absorbs at or near those wavelengths.", "Sunlight (AM1.5G) offers 14.4 mA/cm² above the band gap of 2.01 eV, of which a film 500 nm thick on a mirror, with no reflection at its front, absorbs 7.5 by direct transitions. With only the radiative loss of a perfect absorber with that gap, a film's efficiency would be 11.7%.", "The remaining notes are on the crystal's structure and ground state.", "Without a U, the gap in r²SCAN of a compound with moments on an open d shell can be several times too narrow."]}, "run_times": {"this_property": ["HSE06 single point with band energies (18 atoms, 12 k-points, bands at 8 k-points, spin-polarised): 39 s on 32 vCPUs (Intel Xeon).", "r²SCAN single point with independent-particle optics, 2 runs (18 atoms, 96 k-points, spin-polarised): 27 s (1 k-point for the optics, 99 empty bands) and 42 min (146 empty bands, k·p interpolation between the k-points) on 16 vCPUs.", "Together these used 12 vCPU-hours."]}}